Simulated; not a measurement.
{"formula": "Sc2CoNiAl4", "space_group": "Amm2", "property": "electric field gradients and quadrupole couplings", "method": {"name": "r²SCAN", "program": "our DFT code", "known_error": "In our tests on 74 crystals, 83 quadrupole couplings of various elements lay typically 10% from the measured ones, and within 25% four times in five, though small ones can be far off."}, "notes": ["The gradients are for atoms at rest. Vzz is the tensor's principal value of largest size. A coupling is the size of eQVzz/h, for the isotope's tabulated quadrupole moment Q (Stone, IAEA, INDC(NDS)-0833, 2021). A site's number counts its element's sites in the structure's order.", "The gradient at Ni is less sure than the known error says. In our repeats of gradients over 0.3 × 10²¹ V/m² that passed our other checks, our DFT code's and VASP's sizes differed by over a quarter at 17 of 48 sites of Ni and 12 of 44 of Ir, against 4% of all others.", "The remaining notes are on the crystal's structure and ground state.", "r²SCAN puts the magnetic metals Cr, Fe and Co too low in energy beside many of their compounds, so one that has been made can seem unstable, most of all where that element is among its competing phases."], "caution": "Some of these results are doubtful; see the notes after them.", "structure": {"cell": {"a": 6.733, "b": 3.969, "c": 9.426}, "sites": [["Sc", "2a", 0, 0, 0], ["Sc", "2b", 0.5, 0, 0.1298], ["Co", "2a", 0, 0, 0.2746], ["Ni", "2b", 0.5, 0, 0.8524], ["Al", "4c", 0.1965, 0, 0.7144], ["Al", "4c", 0.3015, 0, 0.414]], "relaxed_in": "r²SCAN", "starting_structure": "a calculated one from the Open Quantum Materials Database"}, "values": {"sites": {"Sc1": {"Vzz_1e21_V_per_m2": -4.26, "asymmetry": 0.61, "isotope": "45Sc", "quadrupole_coupling_size_MHz": 22.7, "highest_NQR_line_MHz": 4.66}, "Sc2": {"Vzz_1e21_V_per_m2": -3.34, "asymmetry": 0.69, "isotope": "45Sc", "quadrupole_coupling_size_MHz": 17.8, "highest_NQR_line_MHz": 3.61}, "Co": {"Vzz_1e21_V_per_m2": -1.52, "asymmetry": 0.54, "isotope": "59Co", "quadrupole_coupling_size_MHz": 15.4, "highest_NQR_line_MHz": 3.2}, "Ni": {"Vzz_1e21_V_per_m2": 1.68, "asymmetry": 0.89, "isotope": "61Ni", "quadrupole_coupling_size_MHz": 6.57, "highest_NQR_line_MHz": 3.69}, "Al1": {"Vzz_1e21_V_per_m2": 2.06, "asymmetry": 0.11, "Vzz_axis": "along c", "isotope": "27Al", "quadrupole_coupling_size_MHz": 7.29, "highest_NQR_line_MHz": 2.18}, "Al2": {"Vzz_1e21_V_per_m2": 1.81, "asymmetry": 0.47, "Vzz_axis": "at 65° to its shortest bond (to Co)", "isotope": "27Al", "quadrupole_coupling_size_MHz": 6.42, "highest_NQR_line_MHz": 1.85}}}, "ground_state": {"method": "r²SCAN", "program": "our DFT code", "energy_above_hull_meV_per_atom": 12, "magnetic_order": "none"}, "notes_on_the_results": {"notes": ["By Löwdin's projections, Al1's p orbital along the axis of Vzz holds 0.78 electrons, and the two across it 0.86 each on average; Al2's p orbital along the axis of Vzz holds 0.80 electrons, and the two across it 0.86 each on average. These counts move charge from anions to cations, so they compare only between sites with like neighbours, and to about 0.03 electron. In our tests an imbalance of under 0.2 electron followed the gradient poorly.", "At Sc1, Sc2, Co and Ni, a coarser mesh of k-points may change the gradient by up to a quarter, or by 0.04 × 10²¹ V/m² where it is small.", "Where the asymmetry is near 1, Vzz's sign and axis say little."]}, "run_times": {"this_property": ["Our DFT code, r²SCAN single point with electric field gradients, 2 runs (8 atoms): 23 s (1,470 k-points) and 34 s (3,240 k-points) on 16 vCPUs (AMD EPYC).", "Our DFT code, r²SCAN single point (8 atoms, 800 k-points): 46 s on 4 vCPUs (AMD EPYC).", "Together these used 18 vCPU-minutes."]}}